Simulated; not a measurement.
{"material": "P3₂21 SiO₂(10-10) on Im-3m W(110)", "what": "A dielectric film's permittivity, and the inverse capacitance of its ideal interface, calculated in r²SCAN+rVV10", "check_against_measurements": "The interface capacitance from this method failed its check against measurements, so it is only an ideal, abrupt interface's and shouldn't be taken for a real device's. On six measured capacitors it did worse than guessing, being about 60 m²/F too low for two of amorphous Al₂O₃, for which sapphire stood in, and from 7 too low to 9 too high for the others. The permittivities were far better than guessing, but also missed the bars that were set beforehand: the static one through a few crystals with soft modes, and the electronic one narrowly.", "cell": {"method": "Both lattices are from r²SCAN+rVV10 in VASP, and the electrode is strained to fit the film. This is the pair's smallest fit, whose faces needn't be those that would grow. The learned potential PET-MAD, with D3's dispersion, relaxed 32 placings and chose the endings and how the two lie. r²SCAN+rVV10 in our DFT code then relaxed the stack to 0.01 eV/Å, within any symmetry that it nearly had, and with the electrode's last 3 Å held where that potential left it. The DFT runs have no spin. It wasn't searched for unstable modes, and nothing tests whether the two would react.", "film": {"bulk_lattice_lengths_A": [4.874, 4.874, 5.383], "atoms": 135, "thickness_between_outer_atoms_A": 20.5, "plane_at_the_interface_before_relaxing": "3 O"}, "electrode": {"bulk_lattice_lengths_A": [3.159, 3.159, 3.159], "atoms": 55, "thickness_between_outer_atoms_A": 8.9, "plane_at_the_interface_before_relaxing": "11 W", "strain_in_the_plane": "+2.8% and −1.3%"}, "shortest_distance_across": "1.92 Å, from the electrode's W to the film's O"}, "definitions": "The permittivity is along the film's normal. For a film of thickness t, 1/C per area is t/(ε ε₀) plus this one interface's inverse capacitance, and a capacitor's other interface adds its own. t counts from where the film would begin if all its atoms had the density of its middle, and each Å by which that plane is moved into the film adds 11.29/ε m²/F. A negative value only means that the film acts thinner than t. The added oxide thickness is the same quantity in Å of SiO₂. The electrode's imperfect screening is included. A small part of that, the Fermi level's rise within its bands, was worked out from its levels outside the program. Here t counts from 1.06 Å above the electrode's highest atom. Our DFT code's own output counts t from the input's dielectric_boundary, midway between the two sides, and lacks that small part, so it prints another value.", "with_relaxed_ions": {"method": "r²SCAN+rVV10, on 5×2 k-points with 0.15 eV of Gaussian smearing. A charged sheet over the film draws in 3×10¹² electrons per cm², and the values come from a straight line through the potential's change in the film. The ions relax in its field, at 0 K, with the film free along its normal and in shear but clamped in its plane. Constant forces cancel those that the first relaxation left.", "program": "Our DFT code (PAW, 500 eV)", "known_error": "The permittivity was a median of 4% from measurements at room temperature, on 39 crystals, but four of the five measured above 30 came out 18 to 110% too high. The inverse capacitance failed its check, and in trials on about 40 stacks a thicker film, a tighter relaxation or an electrode's finer k-mesh moved it by up to 0.8 m²/F, but for one that then fell into another structure.", "warnings": ["Some of these results are doubtful; see the notes after them."], "errors_from_the_lines_bend_and_any_leak_alone": {"permittivity": 0.07, "inverse_capacitance_m2_per_F": 0.4}, "static_permittivity": 4.59, "inverse_interface_capacitance_m2_per_F": -2.1, "added_oxide_thickness_A": -0.7, "notes_on_the_results": {"warnings": ["The gate stack's results may be inaccurate because the permittivity varies by 1.6% near the middle of the film. Use a thicker film of one material."]}}, "with_frozen_ions": {"method": "r²SCAN+rVV10, on 5×2 k-points with 0.15 eV of Gaussian smearing. A charged sheet over the film draws in 3×10¹² electrons per cm², and the values come from a straight line through the potential's change in the film. The ions are frozen.", "program": "Our DFT code (PAW, 500 eV)", "known_error": "The permittivity was 5% too high on average, against 36 measured crystals. This inverse capacitance wasn't compared with measurements. A k-mesh twice as fine moved it by up to 0.3 m²/F on ten electrodes. VASP repeated it within 0.5 on five of the six stacks that had a value in both codes.", "errors_from_the_lines_bend_and_any_leak_alone": {"permittivity": 0.006, "inverse_capacitance_m2_per_F": 0.1}, "electronic_permittivity": 2.43, "inverse_interface_capacitance_m2_per_F": -2.6, "added_oxide_thickness_A": -0.9}, "bulk_crystal": {"method": "The dielectric response of the film's bulk crystal in r²SCAN+rVV10, along the film's normal, at 0 K and in a fixed cell", "program": "our DFT code", "known_error": "Against measurements, the electronic value was 5% too high on average (41 crystals). The static one was a median of 5% off (43), but up to 60% too high where a mode is soft, and over three times too high in rutile.", "pressure_at_this_lattice_GPa": -0.2, "static_permittivity": 4.51, "electronic_permittivity": 2.43}, "structure": {"about": "As relaxed above. The first 135 atoms are the film's.", "cell_in_the_plane_A": [[0.0, 5.383], [-14.622, 0.0]], "symbols": "O Si O O O Si Si O O O Si O O O Si Si O O O Si O O O Si Si O O O Si O O O Si Si O O O Si O O O Si Si O O O Si O O O Si Si O O O Si O O O Si Si O O O Si O O O Si Si O O O Si O O O Si Si O O O Si O O O Si Si O O O Si O O O Si Si O O O Si O O O Si Si O O O Si O O O Si Si O O O Si O O O Si Si O O O Si O O O Si Si O O W W W W W W W W W W W W W W W W W W W W W W W W W W W W W W W W W W W W W W W W W W W W W W W W W W W W W W W", "positions_A": "-6.19 4.97 36.64; -10.23 3.90 35.97; -5.74 2.35 35.80; -8.89 4.18 35.11; -7.79 1.17 34.55; -6.30 1.74 34.41; -8.75 5.38 34.02; -5.34 0.61 33.76; -6.32 3.02 33.39; -8.19 4.75 32.65; -7.21 3.56 32.15; -8.09 2.32 31.59; -6.24 4.14 31.00; -5.26 1.13 30.41; -8.65 1.73 30.20; -6.21 -0.06 29.89; -7.69 0.54 29.66; -8.67 2.93 29.12; -5.67 4.70 28.50; -9.61 3.53 27.95; -5.65 2.31 27.38; -8.68 4.13 26.78; -7.69 1.13 26.22; -6.21 1.72 25.99; -8.66 -0.06 25.69; -5.26 0.53 25.44; -6.24 2.93 24.91; -8.11 4.72 24.30; -7.19 3.51 23.75; -8.12 2.31 23.20; -6.28 4.08 22.55; -5.24 1.06 22.11; -8.63 1.76 21.78; -6.21 -0.08 21.50; -7.66 0.58 21.23; -8.64 2.98 20.71; -5.61 4.76 20.11; -9.64 3.55 19.58; -6.01 2.56 18.82; -8.80 4.21 18.35; -7.84 1.10 17.29; -6.32 1.63 17.56; -8.88 5.14 17.01; -5.40 0.33 17.50; -6.07 2.53 16.16; -1.31 4.97 36.65; -5.36 3.90 35.97; -0.86 2.35 35.80; -4.02 4.18 35.12; -2.92 1.16 34.57; -1.43 1.74 34.41; -3.87 5.38 34.03; -0.47 0.61 33.77; -1.46 3.01 33.39; -3.32 4.75 32.65; -2.35 3.55 32.16; -3.24 2.33 31.59; -1.38 4.13 31.00; -0.38 1.13 30.43; -3.78 1.73 30.19; -1.34 -0.06 29.91; -2.82 0.54 29.67; -3.79 2.93 29.11; -0.80 4.72 28.51; -4.73 3.52 27.94; -0.82 2.35 27.37; -3.80 4.12 26.76; -2.83 1.13 26.19; -1.35 1.73 25.97; -3.78 -0.07 25.66; -0.39 0.54 25.47; -1.37 2.91 24.86; -3.22 4.72 24.27; -2.28 3.54 23.68; -3.21 2.38 23.06; -1.31 4.15 22.55; -0.39 1.17 21.95; -3.80 1.67 21.73; -1.31 5.32 21.44; -2.81 0.49 21.23; -3.96 2.74 20.54; -0.75 4.71 20.05; -4.82 3.52 19.43; -0.84 2.27 19.02; -3.79 3.98 18.29; -2.93 1.08 17.89; -1.41 1.58 17.69; -3.83 5.24 17.20; -0.58 0.26 17.18; -1.15 2.63 16.44; -11.06 4.97 36.63; -0.48 3.90 35.98; -10.60 2.35 35.80; -13.77 4.18 35.13; -12.66 1.16 34.57; -11.17 1.73 34.41; -13.62 5.38 34.03; -10.22 0.61 33.76; -11.20 3.01 33.40; -13.06 4.75 32.66; -12.09 3.56 32.16; -12.98 2.33 31.59; -11.12 4.14 31.01; -10.13 1.13 30.43; -13.53 1.73 30.20; -11.09 -0.06 29.91; -12.57 0.54 29.67; -13.56 2.92 29.11; -10.54 4.72 28.52; -14.50 3.52 27.94; -10.54 2.33 27.39; -13.56 4.12 26.78; -12.57 1.13 26.25; -11.10 1.73 26.01; -13.53 -0.05 25.70; -10.14 0.54 25.47; -11.14 2.92 24.91; -12.97 4.75 24.31; -12.05 3.55 23.74; -13.01 2.39 23.15; -11.08 4.15 22.61; -10.11 1.16 22.00; -13.53 1.77 21.76; -11.09 -0.03 21.52; -12.57 0.55 21.31; -13.51 2.93 20.63; -10.58 4.74 20.12; -14.47 3.50 19.46; -10.56 2.28 19.16; -13.59 4.00 18.21; -12.71 1.05 18.12; -11.30 1.78 17.82; -13.52 5.30 17.19; -10.30 0.70 17.05; -11.42 3.06 16.84; -2.22 2.35 6.00; -1.56 3.82 8.14; -2.22 2.35 10.37; -1.56 3.80 12.60; -2.26 2.40 14.75; -14.19 2.84 6.00; -13.52 4.31 8.14; -14.19 2.83 10.37; -13.51 4.26 12.60; -14.19 2.77 14.78; -0.89 5.28 6.00; -0.23 1.37 8.14; -0.88 5.28 10.36; -0.22 1.35 12.62; -0.89 5.30 14.81; -11.53 3.33 6.00; -10.87 4.80 8.14; -11.53 3.33 10.37; -10.87 4.80 12.58; -11.57 3.29 14.94; -12.86 0.39 6.00; -12.19 1.86 8.14; -12.86 0.39 10.38; -12.18 1.87 12.58; -12.89 0.27 14.75; -8.87 3.82 6.00; -8.21 5.29 8.14; -8.87 3.82 10.38; -8.22 5.32 12.60; -8.87 3.97 14.74; -10.20 0.88 6.00; -9.54 2.35 8.14; -10.20 0.88 10.37; -9.57 2.35 12.60; -10.25 0.86 14.80; -6.21 4.31 6.00; -5.55 0.39 8.14; -6.22 4.32 10.37; -5.57 0.40 12.61; -6.24 4.33 14.84; -7.54 1.37 6.00; -6.88 2.84 8.14; -7.55 1.38 10.37; -6.89 2.87 12.63; -7.60 1.40 14.81; -3.55 4.79 6.00; -2.89 0.88 8.14; -3.55 4.80 10.36; -2.87 0.88 12.54; -3.53 4.84 14.72; -4.88 1.86 6.00; -4.22 3.33 8.14; -4.89 1.86 10.37; -4.23 3.32 12.56; -4.79 1.83 14.68"}, "run_times": ["structure search with the learned potential PET-MAD and D3 (190 atoms): 641 s on 16 vCPUs (AMD EPYC).", "r²SCAN+rVV10 relaxation of the stack in our DFT code (190 atoms): 551 s on 32 vCPUs (AMD EPYC).", "r²SCAN+rVV10 gating of the stack with frozen ions in our DFT code (190 atoms): 629 s on 32 vCPUs (AMD EPYC).", "r²SCAN+rVV10 gating of the stack with relaxed ions in our DFT code (190 atoms): 1,805 s on 60 vCPUs (AMD EPYC).", "r²SCAN+rVV10 dielectric response of the bulk crystal in our DFT code (9 atoms): 28 s on 16 vCPUs (AMD EPYC)."]}